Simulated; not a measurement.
{"series": "Wet etching by HF, with 2 further water molecules: M(OH)₂(H₂O)–AsH₂", "what_changes": "the element M", "about": "These values are gathered from the members' own records, and the series may have further members that aren't given here. A pair of members is compared in the methods that have both. The methods disagree on it if two put it in opposite orders, each by more than any stated margin, and it's otherwise too close to tell if one is within that margin. Signs are counted likewise. A percentage is null where the mean size is within the margin. Agreement between methods doesn't show that they're right.", "quantities": [{"quantity": "the free-energy barrier at 25 °C, in kJ/mol, as the largest rise from the separate reactants, their complex or an intermediate", "methods_and_checks": ["Each cluster is a free molecule, whose name gives the bond that breaks after a dash, or as atoms 1 and 2 of its SMILES, and one step's rate isn't a film's etch rate. The functionals' values are def2-TZVPD single points by PySCF 2.15.1, in SMD water unless another continuum is named, on B3LYP-D4's structures, which a learned potential proposed, and with B3LYP-D4's vibrations. Any CCSD(T) is Psi4 1.11's DLPNO, with MP2's correction to the basis limit and ωB97M-V's solvation. The separate reactants are the cluster alone, and the etchant with its waters, each at 1 mol/L but for water, which is pure. Every method's barrier is along the path whose top is the lowest found by ωB97M-V, though it may start from a minimum beside that path, and every method's highest free energy is on that same path, which needn't be the lowest by the other methods. These calculations missed their check against measurements. ωB97M-V's barriers are 13 kJ/mol (17%) off on average for molecules in water, and order 49 of 53 clearly different pairs rightly, but its differences are about as far off as the measured ones are large. Against films' etch rates it's 27 kJ/mol (30%) off for Si, Ge and their compounds, and 44 (54%) too low for metals' oxides. It orders only 24 of 35 clear pairs of films rightly, and wrongly makes nitride faster than silica in dilute HF, and Ge slower than Si in H₂O₂.", "A metal starts with at most four neighbours here, fewer than it has in many solids, and so may react far more easily than its film. Its levels include its uptake of water, which is taken to be fast, so they aren't like for like with a nonmetal's. It can take up only the case's own few waters, which it shares with any second metal, so it may still have too few."], "members": [{"member": "Ga(OH)₂(H₂O)–AsH₂", "note": "Binding first.", "ωB97M-V": 79.0, "PBE0-D3(BJ)": 67.8, "r²SCAN-D4": 65.5, "LC-ωPBE-D3(BJ)": 61.8, "ωB97M-V in C-PCM": 89.2}, {"member": "In(OH)₂(H₂O)–AsH₂", "note": "Binding first.", "ωB97M-V": 102.6, "PBE0-D3(BJ)": 93.9, "r²SCAN-D4": 91.1, "LC-ωPBE-D3(BJ)": 84.1, "ωB97M-V in C-PCM": 119.4}], "agreement": {"margin": 4.0, "all methods": {"on_each_member's_sign": {"agree": 2, "disagree": 0}, "on_each_pair's_order": {"agree": 1, "disagree": 0}}, "PBE0-D3(BJ) against ωB97M-V": {"on_each_member's_sign": {"agree": 2, "disagree": 0}, "on_each_pair's_order": {"agree": 1, "disagree": 0}, "mean_difference": -9.95, "mean_absolute_difference_as_percent_of_the_mean_size": 11.0, "mean_absolute_difference_in_changes_between_members_as_percent_of_their_mean_size": 10.6}, "r²SCAN-D4 against ωB97M-V": {"on_each_member's_sign": {"agree": 2, "disagree": 0}, "on_each_pair's_order": {"agree": 1, "disagree": 0}, "mean_difference": -12.5, "mean_absolute_difference_as_percent_of_the_mean_size": 13.8, "mean_absolute_difference_in_changes_between_members_as_percent_of_their_mean_size": 8.5}, "LC-ωPBE-D3(BJ) against ωB97M-V": {"on_each_member's_sign": {"agree": 2, "disagree": 0}, "on_each_pair's_order": {"agree": 1, "disagree": 0}, "mean_difference": -17.9, "mean_absolute_difference_as_percent_of_the_mean_size": 19.7, "mean_absolute_difference_in_changes_between_members_as_percent_of_their_mean_size": 5.5}, "ωB97M-V in C-PCM against ωB97M-V": {"on_each_member's_sign": {"agree": 2, "disagree": 0}, "on_each_pair's_order": {"agree": 1, "disagree": 0}, "mean_difference": 13.5, "mean_absolute_difference_as_percent_of_the_mean_size": 14.9, "mean_absolute_difference_in_changes_between_members_as_percent_of_their_mean_size": 28.0}}}, {"quantity": "the path's highest free energy above the separate reactants at 25 °C, in kJ/mol", "methods_and_checks": ["Each cluster is a free molecule, whose name gives the bond that breaks after a dash, or as atoms 1 and 2 of its SMILES, and one step's rate isn't a film's etch rate. The functionals' values are def2-TZVPD single points by PySCF 2.15.1, in SMD water unless another continuum is named, on B3LYP-D4's structures, which a learned potential proposed, and with B3LYP-D4's vibrations. Any CCSD(T) is Psi4 1.11's DLPNO, with MP2's correction to the basis limit and ωB97M-V's solvation. The separate reactants are the cluster alone, and the etchant with its waters, each at 1 mol/L but for water, which is pure. Every method's barrier is along the path whose top is the lowest found by ωB97M-V, though it may start from a minimum beside that path, and every method's highest free energy is on that same path, which needn't be the lowest by the other methods. These calculations missed their check against measurements. ωB97M-V's barriers are 13 kJ/mol (17%) off on average for molecules in water, and order 49 of 53 clearly different pairs rightly, but its differences are about as far off as the measured ones are large. Against films' etch rates it's 27 kJ/mol (30%) off for Si, Ge and their compounds, and 44 (54%) too low for metals' oxides. It orders only 24 of 35 clear pairs of films rightly, and wrongly makes nitride faster than silica in dilute HF, and Ge slower than Si in H₂O₂.", "A metal starts with at most four neighbours here, fewer than it has in many solids, and so may react far more easily than its film. Its levels include its uptake of water, which is taken to be fast, so they aren't like for like with a nonmetal's. It can take up only the case's own few waters, which it shares with any second metal, so it may still have too few."], "members": [{"member": "Ga(OH)₂(H₂O)–AsH₂", "ωB97M-V": 55.2, "PBE0-D3(BJ)": 39.8, "r²SCAN-D4": 32.8, "LC-ωPBE-D3(BJ)": 42.1, "ωB97M-V in C-PCM": 60.0}, {"member": "In(OH)₂(H₂O)–AsH₂", "ωB97M-V": 69.6, "PBE0-D3(BJ)": 56.0, "r²SCAN-D4": 49.4, "LC-ωPBE-D3(BJ)": 53.9, "ωB97M-V in C-PCM": 80.6}], "agreement": {"margin": 4.0, "all methods": {"on_each_member's_sign": {"agree": 2, "disagree": 0}, "on_each_pair's_order": {"agree": 1, "disagree": 0}}, "PBE0-D3(BJ) against ωB97M-V": {"on_each_member's_sign": {"agree": 2, "disagree": 0}, "on_each_pair's_order": {"agree": 1, "disagree": 0}, "mean_difference": -14.5, "mean_absolute_difference_as_percent_of_the_mean_size": 23.2, "mean_absolute_difference_in_changes_between_members_as_percent_of_their_mean_size": 12.5}, "r²SCAN-D4 against ωB97M-V": {"on_each_member's_sign": {"agree": 2, "disagree": 0}, "on_each_pair's_order": {"agree": 1, "disagree": 0}, "mean_difference": -21.3, "mean_absolute_difference_as_percent_of_the_mean_size": 34.1, "mean_absolute_difference_in_changes_between_members_as_percent_of_their_mean_size": 15.3}, "LC-ωPBE-D3(BJ) against ωB97M-V": {"on_each_member's_sign": {"agree": 2, "disagree": 0}, "on_each_pair's_order": {"agree": 1, "disagree": 0}, "mean_difference": -14.4, "mean_absolute_difference_as_percent_of_the_mean_size": 23.1, "mean_absolute_difference_in_changes_between_members_as_percent_of_their_mean_size": 18.1}, "ωB97M-V in C-PCM against ωB97M-V": {"on_each_member's_sign": {"agree": 2, "disagree": 0}, "on_each_pair's_order": {"agree": 1, "disagree": 0}, "mean_difference": 7.9, "mean_absolute_difference_as_percent_of_the_mean_size": 12.7, "mean_absolute_difference_in_changes_between_members_as_percent_of_their_mean_size": 43.1}}}, {"quantity": "the free energy of the whole reaction with the neutral reagent, between separate molecules with no explicit water at 25 °C, in kJ/mol", "methods_and_checks": ["Each cluster is a free molecule, whose name gives the bond that breaks after a dash, or as atoms 1 and 2 of its SMILES, and one step's rate isn't a film's etch rate. The functionals' values are def2-TZVPD single points by PySCF 2.15.1, in SMD water unless another continuum is named, on B3LYP-D4's structures, which a learned potential proposed, and with B3LYP-D4's vibrations. Any CCSD(T) is Psi4 1.11's DLPNO, with MP2's correction to the basis limit and ωB97M-V's solvation. The separate reactants are the cluster alone, and the etchant with its waters, each at 1 mol/L but for water, which is pure.", "Against eight measured equilibria, ωB97M-V's net reactions are 28 kJ/mol (109%) too favourable for the four in which HF replaces a borate's OH, and 6 (47%) off on average for the rest.", "Against the NBS tables (Wagman et al., J. Phys. Chem. Ref. Data 11, Suppl. 2, 1982), ωB97M-V in SMD hydrates a lone HF 14 kJ/mol (43%) too weakly, and a water 4 kJ/mol (16%) too strongly, which by itself makes the side with HF too high."], "members": [{"member": "Ga(OH)₂(H₂O)–AsH₂", "ωB97M-V": -44.9, "PBE0-D3(BJ)": -34.4, "r²SCAN-D4": -46.0, "LC-ωPBE-D3(BJ)": -45.8, "CCSD(T)": -40.4, "ωB97M-V in C-PCM": -43.2}, {"member": "In(OH)₂(H₂O)–AsH₂", "ωB97M-V": -2.2, "PBE0-D3(BJ)": 9.6, "r²SCAN-D4": -1.9, "LC-ωPBE-D3(BJ)": -8.7, "CCSD(T)": 0.4, "ωB97M-V in C-PCM": 1.5}], "agreement": {"margin": 4.0, "all methods": {"on_each_member's_sign": {"agree": 1, "disagree": 1}, "on_each_pair's_order": {"agree": 1, "disagree": 0}}, "PBE0-D3(BJ) against ωB97M-V": {"on_each_member's_sign": {"agree": 1, "disagree": 0, "too_close_to_tell": 1}, "on_each_pair's_order": {"agree": 1, "disagree": 0}, "mean_difference": 11.2, "mean_absolute_difference_as_percent_of_the_mean_size": 47.3, "mean_absolute_difference_in_changes_between_members_as_percent_of_their_mean_size": 3.0}, "r²SCAN-D4 against ωB97M-V": {"on_each_member's_sign": {"agree": 1, "disagree": 0, "too_close_to_tell": 1}, "on_each_pair's_order": {"agree": 1, "disagree": 0}, "mean_difference": -0.4, "mean_absolute_difference_as_percent_of_the_mean_size": 3.0, "mean_absolute_difference_in_changes_between_members_as_percent_of_their_mean_size": 3.3}, "LC-ωPBE-D3(BJ) against ωB97M-V": {"on_each_member's_sign": {"agree": 1, "disagree": 0, "too_close_to_tell": 1}, "on_each_pair's_order": {"agree": 1, "disagree": 0}, "mean_difference": -3.7, "mean_absolute_difference_as_percent_of_the_mean_size": 15.7, "mean_absolute_difference_in_changes_between_members_as_percent_of_their_mean_size": 13.1}, "CCSD(T) against ωB97M-V": {"on_each_member's_sign": {"agree": 1, "disagree": 0, "too_close_to_tell": 1}, "on_each_pair's_order": {"agree": 1, "disagree": 0}, "mean_difference": 3.55, "mean_absolute_difference_as_percent_of_the_mean_size": 15.1, "mean_absolute_difference_in_changes_between_members_as_percent_of_their_mean_size": 4.4}, "ωB97M-V in C-PCM against ωB97M-V": {"on_each_member's_sign": {"agree": 1, "disagree": 0, "too_close_to_tell": 1}, "on_each_pair's_order": {"agree": 1, "disagree": 0}, "mean_difference": 2.7, "mean_absolute_difference_as_percent_of_the_mean_size": 11.5, "mean_absolute_difference_in_changes_between_members_as_percent_of_their_mean_size": 4.7}}}]}